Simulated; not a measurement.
{"formula": "Ni3Pd2In8", "space_group": "Cmmm", "property": "relaxed structure and formation energy", "method": {"name": "r²SCAN", "program": "dft", "known_error": "On alloys and other crystals with few anions or none in our tests, it missed measured formation enthalpies by 0.05 eV per atom and volumes by 1.5% on average. Its competing phases and elements may have used any of our builds. Put on one zero, their energies agreed within 0.13 meV per atom in nine of ten, but about one magnetic run in fifty ended in another state."}, "notes": ["A learned potential took the relaxation's first steps, and DFT finished it. No distortion of lower symmetry was looked for, except any that an order of spins or orbitals brings, so the crystal may be unstable against one.", "The hull is built from a list of measured and predicted phases of these elements, in the same method. Most of those were relaxed by a learned potential and then loosely by DFT, which in a few left the potential's cell as it was.", "In our tests the cohesive energies of 22 transition metals missed by 0.4 eV per atom on average, and a compound carries its elements' errors in proportion.", "The states at the Fermi level are averaged over about 0.1 eV.", "A label such as Ni1 counts that element's sites, in the structure's order.", "Our list of phases has no other structure of this formula, so none was compared."], "structure": {"cell": {"a": 8.842, "b": 12.732, "c": 4.422}, "sites": [["Ni", "2a", 0, 0, 0], ["Ni", "4h", 0.2447, 0, 0.5], ["Pd", "4i", 0, 0.2497, 0], ["In", "4j", 0, 0.1238, 0.5], ["In", "4j", 0, 0.3817, 0.5], ["In", "8p", 0.2461, 0.3787, 0]], "relaxed_in": "r²SCAN", "before_relaxation": {"source": "a calculated one from the Alexandria database", "space_group": "Cmmm", "cell": {"a": 8.97, "b": 12.746, "c": 4.524}, "sites": [["Ni", "2a", 0, 0, 0], ["Ni", "4h", 0.2468, 0, 0.5], ["Pd", "4i", 0, 0.2475, 0], ["In", "4j", 0, 0.1236, 0.5], ["In", "4j", 0, 0.3799, 0.5], ["In", "8p", 0.2442, 0.3789, 0]]}}, "values": {"formation_energy_eV_per_atom": -0.3, "energy_above_hull_meV_per_atom": 48, "cohesive_energy_eV_per_atom": 3.48, "band_gap_eV": 0.0, "states_at_fermi_level_per_eV_per_atom": 0.43, "unenhanced_sommerfeld_coefficient_mJ_per_K2_per_mol_of_atoms": 1.01, "density_g_per_cm3": 8.72, "volume_Å3_per_atom": 19.15, "magnetic_order": "none", "dimensions_of_bonding": 3, "is_polar": false, "nearest_neighbours_Å": {"Ni–In": 2.68, "Pd–In": 2.73}, "neighbours": {"Ni1": "8 In (4 at 2.72 and 4 at 2.73 Å), 4 Ni at 3.09 Å and 2 Pd at 3.18 Å", "Ni2": "8 In (2 at 2.68, 4 at 2.70 and 2 at 2.71 Å) and 2 Ni at 3.09 Å", "Pd": "8 In (4 at 2.73 and 4 at 2.78 Å) and 1 Ni at 3.18 Å", "In1": "4 Ni (2 at 2.68 and 2 at 2.72 Å), 2 Pd at 2.73 Å and 6 In (5 at 3.15 and 1 at 3.28 Å)", "In2": "2 Ni at 2.71 Å, 2 Pd at 2.78 Å and 6 In (1 at 3.01, 4 at 3.10 and 1 at 3.28 Å)", "In3": "3 Ni (2 at 2.70 and 1 at 2.73 Å), 2 Pd at 2.73 and 2.78 Å and 6 In at 3.09 to 3.28 Å"}, "lowest_mixture_of_other_formulas": [{"formula": "Ni2In3", "space_group": "P-3m1", "share_of_atoms": 0.577, "formation_energy_eV_per_atom": -0.223, "structure_is_from": "the Materials Project"}, {"formula": "Pd2In3", "space_group": "P-3m1", "share_of_atoms": 0.269, "formation_energy_eV_per_atom": -0.556, "structure_is_from": "the Materials Project"}, {"formula": "Pd3In7", "space_group": "Im-3m", "share_of_atoms": 0.154, "formation_energy_eV_per_atom": -0.458, "structure_is_from": "the Materials Project"}], "energy_above_that_mixture_meV_per_atom": 48}, "notes_on_the_results": {"notes": ["The formation energy is relative to ferromagnetic fcc Ni, fcc Pd (ferromagnetic in r²SCAN, unlike the real metal; the moments lower that metal by about 10 meV per Pd atom) and tetragonal In.", "No lower state came from starting with parallel or opposed spins."]}, "run_times": {"relaxation_and_ground_state": ["The learned potential PET-OMat, first guess at the structure, which DFT may not use (13 atoms): 9 s on 4 vCPUs (AMD EPYC).", "r²SCAN single point, 6 runs (13 atoms): from 13 s (120 k-points, light settings) to 36 s (120 k-points, spin-polarised, light settings) on 4 vCPUs (Intel Xeon), summing to 2.3 min.", "r²SCAN single point, 5 runs: from 15 s (13 atoms, 336 k-points) to 50 s (26 atoms, 64 k-points, spin-polarised, light settings) on 16 vCPUs, summing to 2.4 min.", "r²SCAN relaxation (13 atoms, 144 k-points, 5 steps): 9 s on 16 vCPUs (AMD EPYC).", "r²SCAN single point with band energies (13 atoms, 180 k-points, bands at 164 k-points): 32 s on 16 vCPUs (Intel Xeon).", "Together these used 59 vCPU-minutes."]}}